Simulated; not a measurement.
{"formula": "RuGa3", "space_group": "P4_2/mnm", "property": "surface energy and band edges", "of": {"face": "(1 0 0)", "termination": "half a plane of Ga, with RuGa2 at 1.01 Å beneath it as cut"}, "method": {"name": "r²SCAN on a slab, with HSE06 for the band edges that are marked so", "program": "dft", "known_error": "In our tests on ten faces, ionisation energies were on average 0.4 eV off in HSE06 and 0.8 in r²SCAN, and up to 1.1 and 1.7 too low (MgO), and seven faces' affinities 0.3 and 0.4 eV off on average, and up to 0.9 and 1.2; the surface energy is untested."}, "notes": ["The band edges given are the crystal's own.", "The surface stress is rough: in our test on one face of a metal, it went from 0.8 to 1.9 N/m with the mesh and the thickness.", "The cut leaves half of one plane on each side, and a face that ends in a whole plane can have very different values.", "The cut breaks 23.0 Ga–Ga (2.82 to 3.03 Å), 13.8 Ru–Ga (2.43 to 2.57 Å) and 2.3 Ru–Ru (2.92 Å) bonds per nm², for the two new faces together.", "The slab is bare and stoichiometric. A learned potential (PET-OMat) chose its cut and starting positions, from which r²SCAN relaxed it, with its middle held. A reconstruction may have been missed.", "The remaining notes are on the crystal's structure and ground state.", "In an intermetallic compound, boride, carbide or silicide of a transition metal, the gap in r²SCAN can be too wide as well as too narrow."], "caution": "Some of these results are doubtful; see the notes after them.", "values": {"surface_energy_J_per_m2": 1.57, "ionisation_energy_eV": 4.79, "electron_affinity_eV": 4.21, "ionisation_energy_hse06_eV": 4.84, "electron_affinity_hse06_eV": 4.04, "work_function_eV": 4.68, "gap_at_face_eV": 0.0, "tensile_surface_stress_averaged_over_directions_N_per_m": 1.3, "outer_atoms_move_out_from_slab_middle_A": {"Ga": -0.12}}, "structure": {"cell": {"a": 6.461, "c": 6.727}, "sites": [["Ru", "4f", 0.1598, 0.1598, 0], ["Ga", "4c", 0, 0.5, 0], ["Ga", "8j", 0.3455, 0.3455, 0.2655]], "relaxed_in": "r²SCAN", "starting_structure": "a measured one from the Crystallography Open Database", "slab": {"atoms": 96, "thickness_A": 19.4, "surface_cell": {"a": 9.33, "b": 9.33, "gamma": 87.7}}}, "ground_state": {"method": "r²SCAN", "program": "dft", "energy_above_hull_meV_per_atom": 0, "magnetic_order": "none"}, "notes_on_the_results": {"notes": ["Relaxing forms new Ru–Ga bonds of 2.49 Å in place of severed ones.", "It moves Ga atoms by up to 2.5 Å, so the values are of a face that has rearranged, and may no longer end as it was cut.", "The face has states of its own at the Fermi level. Moments or a larger reconstruction could open a gap and lower the energy.", "The band edges in HSE06 rest on its gap for the crystal, of 0.80 eV. In our tests on eight semiconductors of Ru or Ir, HSE06's gaps were 0.3 eV wider than measured on average, and r²SCAN's were the nearer in six.", "HSE06 was run on a mesh that is coarse for a slab with no gap, so its band edges are less sure.", "Another cut of this face gives 1.55 J/m², as the mean of its two sides."]}, "run_times": {"this_property": ["The learned potential PET-OMat, first guess at the structure, which DFT may not use (16 atoms): 9 s on 4 vCPUs (AMD EPYC).", "The learned potential PET-OMat, screening and relaxations of candidate slabs, 3 runs (at most 128 atoms): from 49 s (1 face) to 6.5 min (13 faces) on 16 vCPUs, summing to 10 min.", "r²SCAN single point, 27 runs: from 12 s (32 atoms, 75 k-points) to 8.6 min (160 atoms, 24 k-points, cell with vacuum) on 16 vCPUs, summing to 65 min.", "r²SCAN single point, 3 runs: from 13 s (16 atoms, 5×5×5 k-mesh) to 46 s (32 atoms, 16 k-points, cell with vacuum) on 4 vCPUs (AMD EPYC), summing to 98 s.", "r²SCAN single point, 4 runs: from 17 s (16 atoms, 648 k-points) to 2.2 min (96 atoms, 24 k-points, cell with vacuum) on 16 vCPUs (AMD EPYC), summing to 4.4 min.", "r²SCAN single point (32 atoms, 432 k-points): 5 s on one H100 GPU.", "r²SCAN relaxation in a fixed cell (48 atoms, 9 k-points, cell with vacuum, 9 steps): 6.4 min on 4 vCPUs (Intel Xeon).", "r²SCAN relaxation in a fixed cell (48 atoms, 16 k-points, cell with vacuum, 6 steps): 50 s on 16 vCPUs (AMD EPYC).", "r²SCAN relaxation in a fixed cell, 2 runs (96 atoms, cell with vacuum): 7 s (6 k-points, 9 steps) and 8 s (12 k-points, 6 steps) on one H100 GPU.", "r²SCAN relaxation in a fixed cell, 14 runs (cell with vacuum): from 37 s (32 atoms, 16 k-points, 8 steps) to 8.4 min (96 atoms, 18 k-points, 8 steps) on 16 vCPUs (AMD EPYC), summing to 49 min.", "HSE06 single point with band energies (16 atoms, 54 k-points, bands at 5 k-points): 33 s on 16 vCPUs (AMD EPYC).", "r²SCAN single point with band energies, 2 runs (16 atoms, bands at 1 k-point): 10 s (5×5×5 k-mesh) and 11 s (54 k-points) on 4 vCPUs (AMD EPYC).", "HSE06 single point, 5 runs (cell with vacuum): from 2.3 min (32 atoms, 16 k-points) to 13 min (64 atoms, 8 k-points) on 16 vCPUs (AMD EPYC), summing to 43 min.", "Together these used 47 vCPU-hours and 20 s of an H100.", "These runs were for 6 cuts of its faces together."]}}